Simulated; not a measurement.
{"formula": "NiCO3", "space_group": "R-3c", "property": "the elastic constants, and the bulk, shear and Young's moduli, in a hybrid", "method": {"name": "small strains in a hybrid, starting from the crystal as relaxed in r²SCANh", "program": "dft", "run_in": "r²SCANh", "as_run": ["The DFT code strained the relaxed crystal in r²SCANh. Its stresses aren't corrected for its coarse k-mesh, since r²SCAN may not hold this insulator's state."], "by_quantity": ["bulk modulus: r²SCANh, Hill's mean"], "in_general": "The crystal is strained slightly along each independent direction, in the hybrid that relaxed it and its own magnetic order. Each cell's atoms are relaxed on a coarse k-mesh, and r²SCAN's change of stress on a fine one corrects for that, except in a magnetic or correlated insulator, or where a strain nearly closes r²SCAN's gap. The moduli are Hill's means at 0 K. The DFT code relaxes the crystal and each strained cell's atoms, and gives the stresses. Our own scripts combine them and fit the constants."}, "notes": ["The DFT code strained the relaxed crystal in r²SCANh. Its stresses aren't corrected for its coarse k-mesh, since r²SCAN may not hold this insulator's state."], "values": {"bulk_modulus_in_GPa": 150, "shear_modulus_in_GPa": 80, "Young's_modulus_in_GPa": 204}, "structure": {"cell": {"a": 4.585, "c": 14.659}, "sites": [["Ni", "6b", 0, 0, 0], ["C", "6a", 0, 0, 0.25], ["O", "18e", 0.2791, 0, 0.25]], "relaxed_in": "r²SCANh", "starting_structure": "a measured one from the Crystallography Open Database"}, "notes_on_the_results": {"notes": ["Elastic constants in GPa (atoms relaxed under strains of about 1%, x along a and y in the plane of a and b): C₁₁ = 321, C₁₂ = 109, C₁₃ = 90.1, C₃₃ = 184, C₄₄ = 69.7, C₁₄ = 23.4.", "A polycrystal, by Hill's mean: bulk modulus 150 GPa, shear modulus 80.1 GPa, Young's modulus 204 GPa, Poisson's ratio 0.27."]}, "run_times": {"this_calculation": ["r²SCANh relaxation in a fixed cell for the elastic constants, 5 runs (10 atoms, 50 k-points, spin-polarised): from 10 s (1 step) to 41 s (4 steps) on 16 vCPUs (AMD EPYC), summing to 1.7 min."]}}